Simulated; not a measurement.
{"fragment": "Al(CH3)2", "formula": "AlC2H6", "face": "Al₃Ti(110)", "about": "Part of a network of reactions for the thermal atomic layer deposition of Al3Ti on itself. The slab was cut from the crystal at rev-vdW-DF2's lattice (a = 3.833, c = 8.610 Å), and is 8.1 Å thick, with its lowest 57% of atoms held and Al outermost. In rev-vdW-DF2 it had the lowest surface energy of 23 endings of 9 low-index faces that aren't polar, each in its smallest cell, at chemical potentials midway between those of the film's equilibria with its two neighbouring solids. In rev-vdW-DF2's tests of this slab with Cl, CO and an adatom, a finer k-mesh than the energies' moved an energy of adsorption by up to 0.03 eV (1.9%), a wider cell (where the site was the same) by 0.007 eV (0.5%), and more held layers by 0.07 eV (4.5%), where the percentages are of those energies' mean size.", "method": "Plane-wave PAW DFT. rev-vdW-DF2 made the structures and vibrations, from starts that learned potentials proposed, and r²SCAN+rVV10, optB88-vdW and RPBE are single points on those structures. optB88-vdW is close kin to rev-vdW-DF2, so their agreement shows little, and RPBE has no dispersion, so it binds large fragments too weakly. A star marks what is adsorbed. Each fragment is alone in its cell on a clean face, where a film that grows is crowded and rough. Energies are electronic, with no zero-point energy unless they say so. The slab is Al66Ti18, with its lowest 48 atoms held, in a cell of 1.40 nm² by 25 Å, with a dipole correction. Its k-mesh is 2×2 shifted for structures and 3×3 shifted for energies, which are extrapolated from a Gaussian smearing of 0.2 eV. Each energy had a search for lower electronic states. rev-vdW-DF2's also tested for a magnet, and the other methods have spin only where it found one. Free molecules and solids were relaxed in rev-vdW-DF2 too, in cells and meshes of their own, and each method has one cutoff for them and the slab. Atoms count as bonded within 1.22 times the sum of their covalent radii plus 0.1 Å, and hollows of different stacking aren't told apart. Wavenumbers are with the slab held still, so by the reduced mass the stretch of a bond to one of its atoms is too low, by up to about half where that atom is much the lighter.", "search": "The learned potential PET-MAD relaxed 112 starts, which were made by docking it at random sites. It then tried 64 changes to the lowest. Another learned potential relaxed 144 more starts. DFT relaxed 6 of the proposed structures.", "known_errors": ["Against 9 binding energies of H, O and small molecules on Ru, Rh and Ir, derived from measurements, the mean absolute error was 0.33 eV (29% of the mean size) in rev-vdW-DF2, 0.49 (43%) in r²SCAN+rVV10, 0.33 (29%) in optB88-vdW and 0.29 (25%) in RPBE. In rev-vdW-DF2, all of them were too strong. RPBE's error is mostly that of NH₃ and two alkanes, which it binds too weakly or not at all. In rev-vdW-DF2, 7 differences between them of over 0.2 eV (0.61 on average) were 25% off, and 100% had the right sign. So rev-vdW-DF2 missed our pass mark (0.2 eV and 25%, with differences under 50% off and 85% right in sign). Trends between faces are barely tested. No measured case had a halogen, a precursor or a large ligand, or was on Mo or a compound.", "In all 26 whole reactions that were checked against tabulated enthalpies (of metal halides, carbonyls and RuO₄), all four methods put the way from the gaseous precursor to the film too far uphill, by a mean 1.6 to 1.9 eV a molecule (47% to 57% of the mean size). Their spread doesn't show this error, and how it's shared among the steps is unknown.", "A random 75 early fragments were searched again, about three times as hard and from another seed. In rev-vdW-DF2 that found a state over 0.1 eV lower (3% of a mean formation energy) in 6 of them, by at most 0.8 eV. The larger ones among them had had about 50 to 65 starts on PET-MAD, where later ones have 112."], "first_starts_that_became_something_else_on_PET-MAD": {"Al(CH3)* + CH3*": 1}, "formation_energy_eV": {"reaction": "Al(solid) + 2 CH4(g) → Al(CH3)2* + H2(g)", "rev-vdW-DF2": 0.46, "r²SCAN+rVV10": 0.5, "optB88-vdW": 0.34, "RPBE": 1.04, "range": "0.70 eV, 120% of their mean size (0.16 eV without RPBE)", "signs": "agree"}, "in_rev-vdW-DF2": {"bonded": "Al to 4 Al and 1 Ti", "bonds_to_the_slab_Å": {"Al1–Ti(s)": [2.88], "Al1–Al(s)": [3.02, 3.02, 3.02, 3.02]}, "own_bonds_Å": {"Al1–C2": 2.0, "C2–H3": 1.1, "C2–H4": 1.1, "C2–H5": 1.1, "Al1–C6": 2.0, "C6–H7": 1.1, "C6–H8": 1.1, "C6–H9": 1.1}, "bader_charge_e": -0.08, "bader_charges_e": {"Al1": 1.42, "C2": -0.71, "H3": -0.02, "H4": -0.01, "H5": -0.01, "C6": -0.71, "H7": -0.02, "H8": -0.01, "H9": -0.01}, "work_function_eV": {"clean": 4.3, "with_it": 4.41}, "d_band_centre_of_the_bonded_atoms_when_clean_eV": 1.23, "largest_move_of_a_slab_atom_Å": 0.04, "wavenumbers_cm-1": "50 60 64 128 143 148 150 188 197 541 553 566 599 625 717 1158 1165 1386 1387 1394 1400 2904 2909 2968 2970 2995 2995", "structure_Å": "Al1 0.00 0.00 1.60; C2 -1.62 0.00 2.78; H3 -2.59 0.00 2.27; H4 -1.58 -0.88 3.44; H5 -1.58 0.89 3.44; C6 1.62 -0.01 2.78; H7 2.59 0.00 2.27; H8 1.58 0.88 3.44; H9 1.58 -0.89 3.43; Ti(s) 0.00 0.00 -1.28; Al(s) -1.38 -2.15 -0.01; Al(s) 1.38 2.15 -0.01; Al(s) 1.38 -2.15 -0.02; Al(s) -1.38 2.15 -0.02"}, "doubts": ["Some of these results are doubtful; see the notes after them."], "notes_on_the_results": {"doubts": ["In DFT 4 of its 6 starts didn't stay whole, and the lowest of those became Al(CH3)* + CH3*, so this minimum may be a high and short-lived one, whose energy is no guide to how strongly the face binds it."]}, "run_times": ["a search for a fragment's poses with the learned potential PET-MAD (93 atoms): 332 s on 16 vCPUs (AMD EPYC).", "relaxations with a learned potential, and not DFT (93 atoms): 42 s on one shared H100.", "rev-vdW-DF2 relaxation of a slab, 7 runs (84 to 93 atoms): 22 to 288 s each on 16 vCPUs (AMD EPYC).", "rev-vdW-DF2 single point on a slab, with a search for lower electronic states, 3 runs (84 to 93 atoms): 16 to 317 s each on 16 vCPUs (AMD EPYC).", "r²SCAN+rVV10 single point on a slab, with a search for lower electronic states, 2 runs (84 to 93 atoms): 87 to 165 s each on 16 vCPUs (AMD EPYC).", "optB88-vdW single point on a slab, with a search for lower electronic states, 2 runs (84 to 93 atoms): 23 to 35 s each on 16 vCPUs (AMD EPYC).", "RPBE single point on a slab, with a search for lower electronic states, 2 runs (84 to 93 atoms): 21 to 44 s each on 16 vCPUs (AMD EPYC).", "rev-vdW-DF2 force constants of an adsorbate by finite differences in the DFT code, 2 runs (93 atoms): 246 to 395 s each on 16 vCPUs (AMD EPYC)."]}